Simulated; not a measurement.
{"formula": "YCuSeS", "space_group": "P3m1", "property": "large polarons", "method": {"name": "r²SCAN, by Fröhlich's model and Feynman's solution of it, from the band masses, the Born charges and the vibrations at Γ", "program": "dft", "known_error": "In our tests on six simple semiconductors and halides, the electrons' coupling lay within 20% of the value that follows from measurements in five (listed by Devreese, arXiv:cond-mat/0004497) and was half of it in CuCl (whose measured phonon we took from memory), and holes, edges of d or f bands and compounds of Pb, Bi or Po weren't tested."}, "notes": ["Spin–orbit coupling is left out. Where an edge is made of the levels of Se, other than s levels, it can change that carrier's mass severalfold, and the other values change with the mass.", "Masses are in electron masses, at the polar phonons' energy from each band edge, and α is the Fröhlich coupling. The model leaves out short-range forces, which can trap a carrier whatever its α.", "The remaining notes are on the crystal's structure and ground state.", "r²SCAN puts Cu's and Ag's filled d levels too high, so such a compound's gap is typically 0.6 to 1.1 eV too narrow, and can close."], "caution": "Some of these results are doubtful; see the notes after them.", "values": {"electron_frohlich_coupling": 1.19, "electron_polaron_binding_meV": 37, "electron_polaron_mass_m_e": 1.2, "hole_frohlich_coupling": 0.873, "hole_polaron_binding_meV": 27, "hole_polaron_mass_m_e": 0.71, "mean_longitudinal_polar_phonon_meV": 31}, "structure": {"cell": {"a": 4.033, "c": 6.194}, "sites": [["Y", "1a", 0, 0, 0], ["Cu", "1b", "1/3", "2/3", 0.413], ["Se", "1c", "2/3", "1/3", 0.2867], ["S", "1b", "1/3", "2/3", 0.7812]], "relaxed_in": "r²SCAN", "starting_structure": "a calculated one, made by putting other elements into a structure from the Materials Project or the Crystallography Open Database and relaxing it with the learned potential PET-OMat"}, "ground_state": {"method": "r²SCAN", "program": "dft", "energy_above_hull_meV_per_atom": 3, "magnetic_order": "none"}, "notes_on_the_results": {"notes": ["ε∞ is 8.09 and ε₀ is 14.5, and 1/ε∞ − 1/ε₀, as a mean over directions, is 0.0535. The longitudinal polar modes that screen most lie between 22 and 42 meV.", "Electrons, at L: the conductivity mass is 0.90, and α uses ⟨√m⟩² = 1.2. Summed over the polar modes, α is 1.19, and with a mean phonon of 31 meV the length √(ħ/2mω) is 10.4 Å. The polaron is bound by 37.1 meV, and its mass is 1.2. With the band's anisotropy, the coupling is taken to add to the polaron's mass as α = 1.58 would in a round band. By direction and band, the masses run from about 0.42 to 3.4 or more, so one mass stands for them only roughly.", "Holes, at Γ: the conductivity mass is 0.60, and α uses ⟨√m⟩² = 0.61, over 2 bands. Summed over the polar modes, α is 0.87, and with a mean phonon of 31 meV the length √(ħ/2mω) is 14.3 Å. The polaron is bound by 27.1 meV, and its mass is 0.71. By direction and band, the masses run from about 0.32 to 1.6 or more, so one mass stands for them only roughly.", "With so narrow a calculated gap, ε∞ and a light band's mass can be far off, and the polarons' values with them."]}, "run_times": {"this_property": ["r²SCAN DFPT Γ-point phonons, permittivity and Born charges with their ground state (4 atoms, 240 k-points, further k-points of its own for the field's response): 62 s on 4 vCPUs (Intel Xeon).", "r²SCAN single point with band energies, 2 runs (4 atoms, 144 k-points): 6 s (bands at 98 k-points) and 19 s (bands at 56 k-points) on 4 vCPUs (Intel Xeon).", "Together these used 5.8 vCPU-minutes."]}}